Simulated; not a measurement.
{"material": "Pt on CdSe(10-10)", "family": "semiconductors under one contact", "design": {"semiconductor": "CdSe", "face": "(10-10)", "contact": "Pt"}, "name": "Pt on CdSe(10-10)", "semiconductor": "CdSe", "semiconductor_face": "(10-10)", "contact": "Pt", "contact_structure": "fcc", "contact_space_group": "Fm-3m", "spin": "none, so any magnetic order is left out", "terminating_element": null, "segregated_element": null, "method": "Periodic cells of alternating semiconductor and contact, each with two interfaces and its own orientation of the contact, which takes the strain. The learned potential PET-MAD chose each cell's endings and arrangement. Our DFT code then relaxed all but the semiconductor's middle in r²SCAN (PAW, 480 eV). A barrier joins r²SCAN's Fermi level to the bulk's HSE06 band edges through the electrostatic potential in that middle, with spin–orbit coupling in the valence edge. It and the interface energy are means of the cell's two interfaces. The interface energy is against the bulk semiconductor and the strained contact, whose strain energy is the learned potential's, at the chemical potentials given, and against the pure element for any added atoms. A relaxation has settled once its forces are under 0.12 eV/Å and the next step promises under 0.03 eV, or once they are under 0.35 eV/Å and two steps have gained under 0.03 eV.", "check_against_measurements": {"summary": "The calculated electron barriers were compared with 84 published values, for cleanly laid metals and a few silicides on 16 semiconductors, and their difference between two semiconductors under one contact was 0.42 eV off (root mean square), or 0.38 eV without two partly finished cases. Diamond, SiC, GaN and ZnO were then set aside, as their barriers had been 0.6 to 1.2 eV off in separate checks of changing the contact, and on the other eleven it was 0.30 eV off, against 0.58 eV for predicting none, with barriers that were 0.16 eV too low on average, and nearly 0.4 eV on ZnS, ZnTe and CdTe. The difference between two contacts on one III–V crystal was worse than predicting none, and so was that between two nitrides or other such compounds on Si or Ge. On Ge, counting a later comparison, six of the seven contacts that were calculated under 0.35 eV measure 0.49 to 0.60. The ordered alloys, InAs, GaSb, AlSb, AlP, BP, BAs, BeTe, CdSe, the polar faces of CdS, compound contacts on any of these but Si and Ge, hole barriers, interface energies and the effect of changing the face are unchecked.", "properties": {"electron barrier": {"bar": "missed, with an error in a change of 0.42 eV, against a bar of 0.40 and 1.50 for predicting no change, once two partly finished cases are counted", "least_change_taken_as_resolved": "0.45 eV"}}, "failed": {"a barrier's change between two contacts on one III–V crystal": "an error in a change of 0.22 eV, against a bar of 0.40 and 0.17 for predicting no change", "a barrier's change between two nitrides or other such compounds on Si or Ge": "an error in a change of 0.36 eV, against a bar of 0.40 and 0.26 for predicting no change"}}, "notes": ["every interface is clean and at 0 K; the search lets the outer 3 to 4 Å of each crystal mix, which for a reactive metal can take up most or all of the contact, as that may be only 11 Å thick", "the search is short and can miss the lowest arrangement, and the barriers have no image lowering or band bending", "the k-mesh is shifted to leave out the zone's centre, so states at a band's very edge aren't sampled; a negative barrier means that the Fermi level lies in the band, and its size is rough", "VASP supplied the band edges' small steps from the k-mesh to the true extrema, and the spin–orbit shift"], "caution": "Some of these results are doubtful; see the notes after them.", "electron_barrier_eV": 0.15, "hole_barrier_eV": 1.26, "hse06_band_gap_eV": 1.41, "interface_energy_J_per_m2": 0.81, "values_are": "means over the cells", "cells_without_a_result": 0, "barrier_standard_error_eV": 0.17, "barrier_standard_error_is": "from the difference between a cell's two interfaces", "chemical_potentials_against_the_elements_eV": {"Cd": -0.76, "Se": -0.76, "Pt": 0.0}, "cells": [{"contact_face": "(111)", "contact_strains_percent": [4.0, -2.1], "area_angstrom2": 61.6, "formula": "Cd28Pt50Se27", "electron_barrier_eV": 0.16, "hole_barrier_eV": 1.26, "interface_energy_J_per_m2": 0.83, "rough_electron_barriers_at_the_semiconductors_upper_and_lower_faces_from_the_field_in_its_middle_eV": [-0.05, 0.36], "k_mesh": [4, 4, 1], "largest_force_eV_per_angstrom": 0.07, "relaxation_settled": true, "thickest_mixed_layer_angstrom": 0.0, "contact_atoms": 50, "contact_atoms_over_3.6_angstrom_from_the_semiconductors": 25, "structure_from_the_learned_potential": {"lattice_angstrom": [[4.346, 7.089, 0.0], [-4.346, 7.089, 0.0], [0.864, 1.999, 37.316]], "species": ["Pt", "Pt", "Pt", "Pt", "Pt", "Pt", "Pt", "Pt", "Pt", "Pt", "Pt", "Pt", "Pt", "Pt", "Pt", "Pt", "Cd", "Cd", "Se", "Se", "Cd", "Se", "Cd", "Se", "Cd", "Se", "Cd", "Se", "Cd", "Se", "Cd", "Se", "Cd", "Se", "Cd", "Se", "Cd", "Se", "Cd", "Se", "Cd", "Se", "Cd", "Se", "Cd", "Se", "Cd", "Se", "Cd", "Se", "Cd", "Se", "Cd", "Se", "Cd", "Se", "Cd", "Se", "Cd", "Se", "Se", "Se", "Cd", "Cd", "Se", "Cd", "Cd", "Se", "Se", "Cd", "Cd", "Pt", "Pt", "Pt", "Pt", "Pt", "Pt", "Pt", "Pt", "Pt", "Pt", "Pt", "Pt", "Pt", "Pt", "Pt", "Pt", "Pt", "Pt", "Pt", "Pt", "Pt", "Pt", "Pt", "Pt", "Pt", "Pt", "Pt", "Pt", "Pt", "Pt", "Pt", "Pt", "Pt", "Pt"], "cartesian_positions_angstrom": [[-0.07, 11.379, -15.508], [-0.047, 6.729, -15.458], [1.392, 4.281, -15.475], [-2.935, 6.703, -15.435], [2.816, 6.723, -15.436], [-1.497, 4.282, -15.454], [1.412, 9.05, -15.371], [-1.534, 9.047, -15.358], [-0.065, 1.961, -15.303], [-0.063, 13.088, -13.31], [1.439, 5.96, -13.284], [-1.553, 5.954, -13.248], [1.416, 10.627, -13.155], [-1.512, 10.64, -13.108], [-0.074, 3.491, -13.027], [-2.935, 8.258, -12.983], [-0.101, 8.3, -12.811], [2.88, 8.22, -12.586], [-0.023, 11.674, -11.399], [-0.042, 5.369, -11.373], [1.845, 3.308, -10.523], [-3.345, 7.959, -10.53], [-1.787, 3.361, -10.499], [1.269, 8.208, -10.343], [-2.074, 7.15, -8.273], [2.223, 4.408, -8.151], [2.21, 7.067, -8.157], [-2.059, 4.481, -8.129], [0.069, 3.507, -6.862], [0.038, 0.85, -6.922], [0.096, 10.634, -6.916], [0.012, 7.981, -6.873], [0.0, 14.177, -4.391], [0.0, 11.513, -4.391], [0.0, 7.088, -4.391], [0.0, 4.424, -4.391], [-2.173, 10.633, -3.136], [-2.173, 7.968, -3.136], [2.173, 10.633, -3.136], [2.173, 7.968, -3.136], [-2.173, 7.088, -0.627], [-2.173, 4.424, -0.627], [2.173, 7.088, -0.627], [2.173, 4.424, -0.627], [0.0, 10.633, 0.627], [0.0, 7.968, 0.627], [0.0, 3.544, 0.627], [0.0, 0.879, 0.627], [0.0, 7.088, 3.136], [0.0, 4.424, 3.136], [0.0, 14.177, 3.136], [0.0, 11.513, 3.136], [2.173, 10.633, 4.391], [2.173, 7.968, 4.391], [-2.173, 10.633, 4.391], [-2.173, 7.968, 4.391], [2.219, 7.056, 6.893], [2.136, 4.408, 6.946], [-2.069, 7.001, 6.81], [-2.153, 4.358, 6.923], [0.03, 8.032, 8.058], [0.127, 0.789, 8.125], [-0.003, 10.693, 8.212], [0.052, 3.468, 8.315], [-1.275, 4.592, 10.35], [-3.528, 6.878, 10.431], [-0.586, 7.27, 10.469], [-1.411, 10.536, 10.717], [2.252, 7.77, 11.081], [0.851, 11.651, 12.501], [0.803, 2.229, 12.602], [-0.632, 4.558, 12.719], [-0.596, 9.312, 12.753], [-2.093, 6.978, 12.786], [3.801, 6.903, 12.781], [2.261, 4.615, 12.816], [0.77, 6.9, 12.825], [2.266, 9.349, 12.909], [0.777, 3.839, 15.049], [-3.542, 6.192, 15.036], [-0.642, 6.191, 15.042], [-2.091, 3.824, 15.067], [-0.621, 10.928, 15.076], [-2.1, 8.582, 15.095], [2.266, 6.172, 15.075], [0.759, 8.57, 15.098], [-0.61, 1.473, 15.131], [-3.532, 7.825, 17.365], [-2.09, 5.456, 17.328], [-0.638, 3.091, 17.391], [-0.63, 12.545, 17.315], [0.808, 10.19, 17.356], [2.236, 7.812, 17.36], [-2.106, 10.182, 17.371], [-0.642, 7.815, 17.367], [0.788, 5.46, 17.352], [3.704, 7.073, 19.57], [0.792, 11.795, 19.598], [2.249, 9.454, 19.637], [2.251, 4.71, 19.588], [-0.638, 9.451, 19.639], [0.804, 7.069, 19.594], [0.809, 2.359, 19.658], [-2.088, 7.078, 19.597], [-0.627, 4.703, 19.623]]}, "structure_relaxed_in_r2scan": {"lattice_angstrom": [[4.346, 7.089, 0.0], [-4.346, 7.089, 0.0], [0.863, 2.027, 37.293]], "species": ["Pt", "Pt", "Pt", "Pt", "Pt", "Pt", "Pt", "Pt", "Pt", "Pt", "Pt", "Pt", "Pt", "Pt", "Pt", "Pt", "Cd", "Cd", "Se", "Se", "Cd", "Se", "Cd", "Se", "Cd", "Se", "Cd", "Se", "Cd", "Se", "Cd", "Se", "Cd", "Se", "Cd", "Se", "Cd", "Se", "Cd", "Se", "Cd", "Se", "Cd", "Se", "Cd", "Se", "Cd", "Se", "Cd", "Se", "Cd", "Se", "Cd", "Se", "Cd", "Se", "Cd", "Se", "Cd", "Se", "Se", "Se", "Cd", "Cd", "Se", "Cd", "Cd", "Se", "Se", "Cd", "Cd", "Pt", "Pt", "Pt", "Pt", "Pt", "Pt", "Pt", "Pt", "Pt", "Pt", "Pt", "Pt", "Pt", "Pt", "Pt", "Pt", "Pt", "Pt", "Pt", "Pt", "Pt", "Pt", "Pt", "Pt", "Pt", "Pt", "Pt", "Pt", "Pt", "Pt", "Pt", "Pt", "Pt", "Pt"], "cartesian_positions_angstrom": [[-0.08, 11.368, -15.503], [-0.058, 6.714, -15.441], [1.377, 4.288, -15.468], [-2.96, 6.701, -15.453], [2.828, 6.72, -15.456], [-1.496, 4.293, -15.457], [1.403, 9.032, -15.367], [-1.544, 9.034, -15.347], [-0.082, 1.967, -15.274], [-0.064, 13.088, -13.307], [1.47, 5.985, -13.287], [-1.629, 5.99, -13.255], [1.408, 10.624, -13.176], [-1.537, 10.642, -13.108], [-0.073, 3.505, -13.019], [-2.955, 8.273, -12.929], [-0.113, 8.295, -12.871], [2.88, 8.251, -12.669], [-0.038, 11.65, -11.398], [-0.085, 5.403, -11.431], [1.851, 3.33, -10.513], [-3.334, 7.985, -10.475], [-1.795, 3.368, -10.527], [1.314, 8.187, -10.335], [-2.036, 7.14, -8.292], [2.226, 4.418, -8.131], [2.244, 7.08, -8.154], [-2.053, 4.471, -8.13], [0.071, 3.495, -6.866], [0.072, 0.842, -6.911], [0.099, 10.627, -6.924], [0.027, 7.977, -6.866], [0.0, 14.177, -4.391], [0.0, 11.513, -4.391], [0.0, 7.088, -4.391], [0.0, 4.424, -4.391], [-2.173, 10.633, -3.136], [-2.173, 7.968, -3.136], [2.173, 10.633, -3.136], [2.173, 7.968, -3.136], [-2.173, 7.088, -0.627], [-2.173, 4.424, -0.627], [2.173, 7.088, -0.627], [2.173, 4.424, -0.627], [0.0, 10.633, 0.627], [0.0, 7.968, 0.627], [0.0, 3.544, 0.627], [0.0, 0.879, 0.627], [0.0, 7.088, 3.136], [0.0, 4.424, 3.136], [0.0, 14.177, 3.136], [0.0, 11.513, 3.136], [2.173, 10.633, 4.391], [2.173, 7.968, 4.391], [-2.173, 10.633, 4.391], [-2.173, 7.968, 4.391], [2.232, 7.053, 6.901], [2.17, 4.405, 6.947], [-2.075, 6.982, 6.812], [-2.15, 4.342, 6.915], [0.036, 8.021, 8.037], [0.134, 0.774, 8.128], [0.022, 10.684, 8.266], [0.096, 3.468, 8.32], [-1.272, 4.582, 10.287], [-3.518, 6.819, 10.427], [-0.568, 7.265, 10.468], [-1.476, 10.475, 10.708], [2.262, 7.754, 11.143], [0.849, 11.638, 12.588], [0.799, 2.208, 12.682], [-0.643, 4.525, 12.662], [-0.599, 9.316, 12.744], [-2.082, 6.968, 12.788], [3.836, 6.869, 12.777], [2.257, 4.602, 12.796], [0.731, 6.861, 12.836], [2.255, 9.363, 12.934], [0.776, 3.852, 15.048], [-3.541, 6.204, 15.032], [-0.646, 6.206, 15.044], [-2.086, 3.847, 15.077], [-0.638, 10.951, 15.08], [-2.092, 8.601, 15.114], [2.263, 6.206, 15.07], [0.753, 8.582, 15.103], [-0.612, 1.48, 15.159], [-3.529, 7.832, 17.359], [-2.092, 5.478, 17.308], [-0.651, 3.115, 17.375], [-0.644, 12.569, 17.317], [0.796, 10.201, 17.352], [2.222, 7.84, 17.348], [-2.11, 10.204, 17.371], [-0.656, 7.833, 17.361], [0.792, 5.468, 17.33], [3.689, 7.087, 19.565], [0.788, 11.807, 19.589], [2.239, 9.467, 19.626], [2.237, 4.713, 19.611], [-0.639, 9.466, 19.636], [0.799, 7.088, 19.594], [0.798, 2.382, 19.647], [-2.095, 7.086, 19.582], [-0.636, 4.718, 19.616]]}}, {"contact_face": "(111)", "contact_strains_percent": [2.1, -3.8], "area_angstrom2": 92.4, "formula": "Cd43Pt81Se40", "electron_barrier_eV": 0.09, "hole_barrier_eV": 1.32, "interface_energy_J_per_m2": 0.86, "rough_electron_barriers_at_the_semiconductors_upper_and_lower_faces_from_the_field_in_its_middle_eV": [0.21, -0.03], "k_mesh": [4, 2, 1], "largest_force_eV_per_angstrom": 0.09, "relaxation_settled": true, "thickest_mixed_layer_angstrom": 2.3, "contact_atoms": 81, "contact_atoms_over_3.6_angstrom_from_the_semiconductors": 45, "structure_from_the_learned_potential": {"lattice_angstrom": [[0.0, 7.089, 0.0], [-13.038, 0.0, 0.0], [2.791, 1.995, 38.812]], "species": ["Pt", "Pt", "Pt", "Pt", "Pt", "Pt", "Pt", "Pt", "Pt", "Pt", "Pt", "Pt", "Pt", "Pt", "Pt", "Pt", "Pt", "Pt", "Pt", "Pt", "Pt", "Pt", "Pt", "Pt", "Cd", "Pt", "Cd", "Cd", "Se", "Se", "Cd", "Cd", "Cd", "Pt", "Se", "Se", "Se", "Cd", "Se", "Cd", "Se", "Cd", "Cd", "Se", "Cd", "Se", "Cd", "Se", "Cd", "Se", "Cd", "Se", "Cd", "Se", "Cd", "Se", "Cd", "Se", "Cd", "Se", "Cd", "Se", "Cd", "Se", "Cd", "Se", "Cd", "Se", "Cd", "Se", "Cd", "Se", "Cd", "Se", "Cd", "Se", "Cd", "Se", "Cd", "Se", "Cd", "Se", "Cd", "Se", "Cd", "Se", "Cd", "Se", "Cd", "Se", "Cd", "Cd", "Se", "Cd", "Se", "Se", "Se", "Cd", "Cd", "Se", "Se", "Cd", "Se", "Cd", "Cd", "Se", "Cd", "Se", "Cd", "Pt", "Pt", "Pt", "Pt", "Pt", "Pt", "Pt", "Pt", "Pt", "Pt", "Pt", "Pt", "Pt", "Pt", "Pt", "Pt", "Pt", "Pt", "Pt", "Pt", "Pt", "Pt", "Pt", "Pt", "Pt", "Pt", "Pt", "Pt", "Pt", "Pt", "Pt", "Pt", "Pt", "Pt", "Pt", "Pt", "Pt", "Pt", "Pt", "Pt", "Pt", "Pt", "Pt", "Pt", "Pt", "Pt", "Pt", "Pt", "Pt", "Pt", "Pt", "Pt", "Pt", "Pt", "Pt"], "cartesian_positions_angstrom": [[-8.477, 3.106, -15.362], [-5.683, 2.581, -15.306], [-2.903, 2.068, -15.256], [-10.397, 1.05, -15.289], [-11.286, 3.617, -15.285], [-7.545, 0.526, -15.248], [-9.408, 5.647, -15.245], [-12.225, 6.146, -15.258], [-3.855, 4.63, -15.195], [-0.132, 1.588, -15.23], [-4.765, 0.047, -15.184], [-1.005, 4.143, -15.173], [-1.987, 6.63, -15.182], [-6.557, 5.124, -15.148], [-7.272, 2.136, -13.101], [-10.02, 2.609, -13.086], [-2.577, 3.633, -13.004], [-4.47, 1.513, -12.964], [-8.193, 4.643, -12.979], [-11.927, 0.615, -12.934], [-1.755, 1.08, -12.894], [-9.152, 0.083, -12.863], [-12.798, 3.147, -12.76], [-0.718, 5.657, -12.781], [-10.929, 5.134, -12.746], [-5.383, 4.104, -12.699], [-3.519, 6.093, -12.536], [-6.376, 6.643, -12.498], [-4.734, 2.522, -10.773], [-12.752, 6.846, -10.816], [-1.308, 3.941, -10.612], [-10.992, 2.873, -10.608], [-7.308, 4.225, -10.527], [-6.878, 1.457, -10.505], [-9.145, 0.631, -10.48], [-1.738, 1.106, -10.429], [-10.905, 4.232, -8.31], [-6.544, 0.209, -8.177], [-2.123, 4.425, -8.158], [-10.736, 6.885, -8.261], [-6.621, 4.614, -8.046], [-2.156, 7.035, -7.935], [-8.754, 3.538, -6.871], [-8.762, 0.898, -6.852], [-4.392, 3.604, -6.947], [-4.327, 0.95, -6.885], [-13.022, 3.49, -6.852], [-12.901, 0.819, -6.956], [-4.346, 7.088, -4.391], [-4.346, 4.424, -4.391], [-13.038, 7.088, -4.391], [-13.038, 4.424, -4.391], [-8.692, 7.088, -4.391], [-8.692, 4.424, -4.391], [-6.519, 3.544, -3.136], [-6.519, 0.879, -3.136], [-2.173, 3.544, -3.136], [-2.173, 0.879, -3.136], [-10.865, 3.544, -3.136], [-10.865, 0.879, -3.136], [-2.173, 7.088, -0.627], [-2.173, 4.424, -0.627], [-10.865, 7.088, -0.627], [-10.865, 4.424, -0.627], [-6.519, 7.088, -0.627], [-6.519, 4.424, -0.627], [-4.346, 3.544, 0.627], [-4.346, 0.879, 0.627], [-13.038, 3.544, 0.627], [-13.038, 0.879, 0.627], [-8.692, 3.544, 0.627], [-8.692, 0.879, 0.627], [-13.038, 7.088, 3.136], [-13.038, 4.424, 3.136], [-8.692, 7.088, 3.136], [-8.692, 4.424, 3.136], [-4.346, 7.088, 3.136], [-4.346, 4.424, 3.136], [-2.173, 3.544, 4.391], [-2.173, 0.879, 4.391], [-10.865, 3.544, 4.391], [-10.865, 0.879, 4.391], [-6.519, 3.544, 4.391], [-6.519, 0.879, 4.391], [-10.833, 7.088, 6.902], [-10.883, 4.423, 6.864], [-6.561, 7.126, 6.909], [-6.478, 4.461, 6.87], [-2.166, 7.089, 6.903], [-2.162, 4.419, 6.911], [-8.672, 3.485, 7.937], [-13.029, 3.482, 8.117], [-4.368, 0.931, 8.134], [-4.338, 3.604, 8.198], [-13.014, 0.812, 8.202], [-8.702, 0.868, 8.275], [-8.718, 4.513, 10.389], [-0.093, 6.821, 10.636], [-4.396, 0.008, 10.6], [-12.89, 4.23, 10.644], [-4.349, 4.474, 10.71], [-8.586, 7.102, 10.854], [-2.176, 0.866, 11.762], [-2.054, 3.577, 11.971], [-6.739, 4.035, 11.983], [-6.48, 1.195, 12.056], [-10.606, 3.824, 12.047], [-10.944, 0.386, 12.313], [-4.185, 5.325, 13.825], [-2.33, 0.338, 14.134], [-5.104, 0.767, 14.167], [-10.714, 1.926, 14.212], [-9.771, 6.331, 14.222], [-7.913, 1.261, 14.242], [-12.655, 6.935, 14.287], [-8.769, 3.834, 14.246], [-1.393, 4.909, 14.299], [-6.976, 5.839, 14.295], [-0.479, 2.404, 14.383], [-3.26, 2.843, 14.417], [-11.721, 4.43, 14.416], [-6.012, 3.318, 14.47], [-3.862, 6.974, 16.448], [-1.08, 6.488, 16.561], [-9.418, 0.881, 16.547], [-8.558, 5.446, 16.561], [-10.389, 3.381, 16.56], [-2.952, 4.458, 16.592], [-6.638, 0.36, 16.618], [-5.694, 4.944, 16.606], [-12.262, 1.401, 16.65], [-2.026, 1.897, 16.723], [-11.317, 5.963, 16.678], [-7.601, 2.902, 16.665], [-4.784, 2.378, 16.691], [-0.178, 3.937, 16.71], [-8.216, 7.013, 18.922], [-7.29, 4.493, 18.917], [-6.35, 1.946, 18.949], [-10.995, 0.426, 18.926], [-10.063, 4.99, 18.93], [-9.149, 2.455, 18.882], [-0.754, 0.927, 18.987], [-12.863, 5.499, 18.967], [-11.922, 2.966, 18.938], [-3.539, 1.441, 18.984], [-2.61, 6.011, 18.846], [-1.672, 3.471, 18.996], [-5.397, 6.512, 18.884], [-4.469, 3.986, 18.904], [-9.749, 6.571, 21.279], [-8.829, 4.025, 21.199], [-7.883, 1.5, 21.228], [-12.539, 7.067, 21.292], [-11.596, 4.545, 21.272], [-10.68, 2.011, 21.189], [-2.287, 0.479, 21.297], [-1.358, 5.039, 21.24], [-0.409, 2.505, 21.278], [-5.058, 0.995, 21.252], [-4.144, 5.557, 21.171], [-3.224, 3.021, 21.238], [-6.946, 6.068, 21.211], [-6.024, 3.526, 21.199]]}, "structure_relaxed_in_r2scan": {"lattice_angstrom": [[0.0, 7.089, 0.0], [-13.038, 0.0, 0.0], [2.731, 1.943, 38.762]], "species": ["Pt", "Pt", "Pt", "Pt", "Pt", "Pt", "Pt", "Pt", "Pt", "Pt", "Pt", "Pt", "Pt", "Pt", "Pt", "Pt", "Pt", "Pt", "Pt", "Pt", "Pt", "Pt", "Pt", "Pt", "Cd", "Pt", "Cd", "Cd", "Se", "Se", "Cd", "Cd", "Cd", "Pt", "Se", "Se", "Se", "Cd", "Se", "Cd", "Se", "Cd", "Cd", "Se", "Cd", "Se", "Cd", "Se", "Cd", "Se", "Cd", "Se", "Cd", "Se", "Cd", "Se", "Cd", "Se", "Cd", "Se", "Cd", "Se", "Cd", "Se", "Cd", "Se", "Cd", "Se", "Cd", "Se", "Cd", "Se", "Cd", "Se", "Cd", "Se", "Cd", "Se", "Cd", "Se", "Cd", "Se", "Cd", "Se", "Cd", "Se", "Cd", "Se", "Cd", "Se", "Cd", "Cd", "Se", "Cd", "Se", "Se", "Se", "Cd", "Cd", "Se", "Se", "Cd", "Se", "Cd", "Cd", "Se", "Cd", "Se", "Cd", "Pt", "Pt", "Pt", "Pt", "Pt", "Pt", "Pt", "Pt", "Pt", "Pt", "Pt", "Pt", "Pt", "Pt", "Pt", "Pt", "Pt", "Pt", "Pt", "Pt", "Pt", "Pt", "Pt", "Pt", "Pt", "Pt", "Pt", "Pt", "Pt", "Pt", "Pt", "Pt", "Pt", "Pt", "Pt", "Pt", "Pt", "Pt", "Pt", "Pt", "Pt", "Pt", "Pt", "Pt", "Pt", "Pt", "Pt", "Pt", "Pt", "Pt", "Pt", "Pt", "Pt", "Pt", "Pt"], "cartesian_positions_angstrom": [[-8.49, 3.104, -15.362], [-5.678, 2.59, -15.319], [-2.881, 2.086, -15.26], [-10.389, 1.046, -15.291], [-11.293, 3.622, -15.306], [-7.544, 0.529, -15.254], [-9.418, 5.632, -15.24], [-12.23, 6.142, -15.247], [-3.86, 4.633, -15.215], [-0.102, 1.585, -15.224], [-4.755, 0.053, -15.205], [-0.998, 4.129, -15.186], [-1.98, 6.62, -15.198], [-6.566, 5.119, -15.137], [-7.288, 2.154, -13.128], [-10.026, 2.627, -13.126], [-2.582, 3.645, -13.017], [-4.479, 1.534, -12.998], [-8.212, 4.648, -12.962], [-11.971, 0.638, -12.899], [-1.761, 1.107, -12.917], [-9.154, 0.104, -12.875], [-12.814, 3.169, -12.771], [-0.741, 5.675, -12.782], [-10.944, 5.156, -12.791], [-5.393, 4.122, -12.726], [-3.528, 6.117, -12.588], [-6.389, 6.666, -12.586], [-4.747, 2.56, -10.802], [-12.755, 6.818, -10.771], [-1.341, 3.918, -10.62], [-11.001, 2.779, -10.649], [-7.288, 4.229, -10.533], [-6.87, 1.463, -10.512], [-9.121, 0.588, -10.464], [-1.716, 1.071, -10.406], [-10.893, 4.216, -8.345], [-6.549, 0.255, -8.183], [-2.115, 4.413, -8.146], [-10.723, 6.883, -8.269], [-6.617, 4.65, -8.03], [-2.148, 7.031, -7.919], [-8.752, 3.544, -6.889], [-8.773, 0.904, -6.818], [-4.401, 3.604, -6.966], [-4.316, 0.947, -6.862], [-12.998, 3.484, -6.865], [-12.884, 0.811, -6.941], [-4.346, 7.088, -4.391], [-4.346, 4.424, -4.391], [-13.038, 7.088, -4.391], [-13.038, 4.424, -4.391], [-8.692, 7.088, -4.391], [-8.692, 4.424, -4.391], [-6.519, 3.544, -3.136], [-6.519, 0.879, -3.136], [-2.173, 3.544, -3.136], [-2.173, 0.879, -3.136], [-10.865, 3.544, -3.136], [-10.865, 0.879, -3.136], [-2.173, 7.088, -0.627], [-2.173, 4.424, -0.627], [-10.865, 7.088, -0.627], [-10.865, 4.424, -0.627], [-6.519, 7.088, -0.627], [-6.519, 4.424, -0.627], [-4.346, 3.544, 0.627], [-4.346, 0.879, 0.627], [-13.038, 3.544, 0.627], [-13.038, 0.879, 0.627], [-8.692, 3.544, 0.627], [-8.692, 0.879, 0.627], [-13.038, 7.088, 3.136], [-13.038, 4.424, 3.136], [-8.692, 7.088, 3.136], [-8.692, 4.424, 3.136], [-4.346, 7.088, 3.136], [-4.346, 4.424, 3.136], [-2.173, 3.544, 4.391], [-2.173, 0.879, 4.391], [-10.865, 3.544, 4.391], [-10.865, 0.879, 4.391], [-6.519, 3.544, 4.391], [-6.519, 0.879, 4.391], [-10.839, 7.091, 6.92], [-10.879, 4.422, 6.854], [-6.568, 7.127, 6.921], [-6.472, 4.46, 6.86], [-2.148, 7.082, 6.917], [-2.159, 4.409, 6.902], [-8.665, 3.487, 7.95], [-13.024, 3.46, 8.106], [-4.36, 0.914, 8.113], [-4.34, 3.586, 8.2], [-13.01, 0.792, 8.232], [-8.702, 0.871, 8.275], [-8.715, 4.535, 10.378], [-0.07, 6.776, 10.718], [-4.419, -0.029, 10.595], [-12.862, 4.188, 10.622], [-4.339, 4.431, 10.703], [-8.552, 7.127, 10.901], [-2.183, 0.832, 11.733], [-2.021, 3.535, 12.021], [-6.744, 4.067, 12.033], [-6.429, 1.225, 12.023], [-10.586, 3.853, 12.098], [-10.898, 0.423, 12.333], [-4.169, 5.363, 13.909], [-2.322, 0.374, 14.126], [-5.098, 0.793, 14.164], [-10.703, 1.964, 14.221], [-9.751, 6.327, 14.194], [-7.909, 1.288, 14.258], [-12.669, 6.959, 14.31], [-8.726, 3.855, 14.246], [-1.402, 4.934, 14.288], [-6.948, 5.882, 14.326], [-0.49, 2.428, 14.463], [-3.286, 2.862, 14.453], [-11.734, 4.457, 14.448], [-5.987, 3.344, 14.504], [-3.87, 6.995, 16.445], [-1.062, 6.51, 16.579], [-9.41, 0.904, 16.539], [-8.563, 5.462, 16.563], [-10.382, 3.409, 16.558], [-2.935, 4.491, 16.611], [-6.634, 0.386, 16.616], [-5.682, 4.967, 16.659], [-12.245, 1.435, 16.664], [-2.02, 1.92, 16.718], [-11.31, 6.002, 16.659], [-7.595, 2.935, 16.669], [-4.779, 2.403, 16.71], [-0.168, 3.972, 16.745], [-8.225, 7.016, 18.887], [-7.293, 4.492, 18.911], [-6.362, 1.95, 18.929], [-10.998, 0.427, 18.901], [-10.076, 4.984, 18.899], [-9.167, 2.453, 18.881], [-0.757, 0.943, 18.973], [-12.88, 5.513, 18.973], [-11.931, 2.973, 18.953], [-3.542, 1.439, 18.956], [-2.624, 6.024, 18.835], [-1.699, 3.484, 18.986], [-5.396, 6.524, 18.893], [-4.48, 3.98, 18.929], [-9.776, 6.546, 21.224], [-8.863, 3.991, 21.168], [-7.916, 1.462, 21.191], [-12.564, 7.037, 21.261], [-11.616, 4.516, 21.251], [-10.721, 1.973, 21.187], [-2.33, 0.441, 21.245], [-1.389, 5.012, 21.22], [-0.455, 2.476, 21.255], [-5.101, 0.952, 21.229], [-4.187, 5.526, 21.174], [-3.267, 2.982, 21.215], [-6.988, 6.037, 21.175], [-6.067, 3.48, 21.188]]}}, {"contact_face": "(311)", "contact_strains_percent": [1.8, -5.9], "area_angstrom2": 61.6, "formula": "Cd24Pt52Se24", "electron_barrier_eV": 0.43, "hole_barrier_eV": 0.98, "interface_energy_J_per_m2": 0.71, "depth_of_the_deepest_atom_whose_bonding_differs_from_the_bulks_angstrom": 3.6, "k_mesh": [4, 4, 1], "largest_force_eV_per_angstrom": 0.059, "relaxation_settled": true, "thickest_mixed_layer_angstrom": 0.0, "contact_atoms": 52, "contact_atoms_over_3.6_angstrom_from_the_semiconductors": 32, "structure_from_the_learned_potential": {"lattice_angstrom": [[4.346, 7.089, 0.0], [-4.346, 7.089, 0.0], [1.534, 0.661, 35.423]], "species": ["Pt", "Pt", "Pt", "Pt", "Pt", "Pt", "Pt", "Pt", "Pt", "Pt", "Pt", "Pt", "Pt", "Pt", "Pt", "Pt", "Cd", "Se", "Cd", "Se", "Cd", "Se", "Cd", "Se", "Cd", "Se", "Cd", "Se", "Cd", "Se", "Cd", "Se", "Cd", "Se", "Cd", "Se", "Cd", "Se", "Cd", "Se", "Cd", "Se", "Cd", "Se", "Cd", "Se", "Cd", "Se", "Cd", "Se", "Cd", "Se", "Cd", "Se", "Cd", "Se", "Se", "Cd", "Se", "Cd", "Cd", "Se", "Se", "Cd", "Pt", "Pt", "Pt", "Pt", "Pt", "Pt", "Pt", "Pt", "Pt", "Pt", "Pt", "Pt", "Pt", "Pt", "Pt", "Pt", "Pt", "Pt", "Pt", "Pt", "Pt", "Pt", "Pt", "Pt", "Pt", "Pt", "Pt", "Pt", "Pt", "Pt", "Pt", "Pt", "Pt", "Pt", "Pt", "Pt"], "cartesian_positions_angstrom": [[-0.199, 9.132, -14.654], [-0.16, 11.955, -14.62], [-0.238, 0.613, -14.576], [-0.189, 6.324, -14.529], [-0.195, 3.495, -14.522], [-2.185, 7.734, -13.448], [2.121, 9.211, -13.37], [2.24, 6.238, -13.324], [-2.197, 4.993, -13.26], [-2.09, 10.492, -13.281], [0.22, 4.865, -12.109], [0.162, 2.072, -12.114], [-0.177, 11.818, -11.927], [-0.141, 8.99, -11.836], [2.385, 7.814, -11.042], [-2.328, 7.66, -10.793], [-2.127, 3.544, -10.782], [0.06, 6.815, -10.7], [-2.251, 10.438, -10.399], [-0.043, 13.586, -10.354], [2.14, 7.193, -8.271], [-2.151, 4.351, -8.223], [-2.156, 7.05, -8.102], [2.137, 4.466, -8.06], [-0.025, 3.495, -6.884], [-0.022, 0.852, -6.89], [0.013, 10.654, -6.92], [0.005, 7.991, -6.9], [0.0, 14.177, -4.391], [0.0, 11.513, -4.391], [0.0, 7.088, -4.391], [0.0, 4.424, -4.391], [-2.173, 10.633, -3.136], [-2.173, 7.968, -3.136], [2.173, 10.633, -3.136], [2.173, 7.968, -3.136], [-2.173, 7.088, -0.627], [-2.173, 4.424, -0.627], [2.173, 7.088, -0.627], [2.173, 4.424, -0.627], [0.0, 10.633, 0.627], [0.0, 7.968, 0.627], [0.0, 3.544, 0.627], [0.0, 0.879, 0.627], [0.0, 7.088, 3.136], [0.0, 4.424, 3.136], [0.0, 14.177, 3.136], [0.0, 11.513, 3.136], [2.173, 10.633, 4.391], [2.173, 7.968, 4.391], [-2.173, 10.633, 4.391], [-2.173, 7.968, 4.391], [2.159, 7.063, 6.897], [2.168, 4.417, 6.889], [-2.15, 7.09, 6.904], [-2.155, 4.43, 6.903], [-0.007, 0.93, 8.054], [0.013, 10.604, 8.107], [0.008, 7.907, 8.218], [0.0, 3.657, 8.266], [0.094, 13.993, 10.394], [-2.238, 10.009, 10.433], [2.183, 10.415, 10.697], [-0.017, 7.084, 10.768], [-0.162, 11.229, 10.788], [0.163, 4.26, 11.017], [2.408, 8.382, 11.902], [2.293, 5.653, 11.916], [-2.31, 5.442, 11.989], [-2.335, 8.293, 12.115], [-0.038, 13.996, 13.272], [0.076, 8.475, 13.266], [-0.002, 2.662, 13.305], [0.049, 5.608, 13.382], [0.029, 11.227, 13.441], [-1.942, 6.986, 14.504], [-1.945, 9.814, 14.513], [-1.904, 4.111, 14.569], [2.388, 8.374, 14.625], [2.408, 5.54, 14.66], [0.475, 1.287, 15.788], [0.496, 12.65, 15.854], [0.436, 9.812, 15.822], [0.449, 6.954, 15.826], [0.453, 4.094, 15.819], [2.846, 6.957, 17.108], [-1.497, 11.212, 17.106], [-1.501, 8.369, 17.074], [-1.466, 5.553, 17.11], [-1.499, 2.697, 17.075], [0.894, 5.51, 18.36], [0.875, 2.703, 18.314], [-3.446, 6.969, 18.323], [0.906, 11.229, 18.316], [0.88, 8.375, 18.308], [-1.054, 4.106, 19.606], [3.284, 8.356, 19.587], [3.283, 5.555, 19.623], [-1.089, 9.818, 19.562], [-1.041, 6.973, 19.596]]}, "structure_relaxed_in_r2scan": {"lattice_angstrom": [[4.346, 7.089, 0.0], [-4.346, 7.089, 0.0], [1.537, 0.669, 35.364]], "species": ["Pt", "Pt", "Pt", "Pt", "Pt", "Pt", "Pt", "Pt", "Pt", "Pt", "Pt", "Pt", "Pt", "Pt", "Pt", "Pt", "Cd", "Se", "Cd", "Se", "Cd", "Se", "Cd", "Se", "Cd", "Se", "Cd", "Se", "Cd", "Se", "Cd", "Se", "Cd", "Se", "Cd", "Se", "Cd", "Se", "Cd", "Se", "Cd", "Se", "Cd", "Se", "Cd", "Se", "Cd", "Se", "Cd", "Se", "Cd", "Se", "Cd", "Se", "Cd", "Se", "Se", "Cd", "Se", "Cd", "Cd", "Se", "Se", "Cd", "Pt", "Pt", "Pt", "Pt", "Pt", "Pt", "Pt", "Pt", "Pt", "Pt", "Pt", "Pt", "Pt", "Pt", "Pt", "Pt", "Pt", "Pt", "Pt", "Pt", "Pt", "Pt", "Pt", "Pt", "Pt", "Pt", "Pt", "Pt", "Pt", "Pt", "Pt", "Pt", "Pt", "Pt", "Pt", "Pt"], "cartesian_positions_angstrom": [[-0.198, 9.162, -14.638], [-0.153, 11.965, -14.601], [-0.234, 0.621, -14.559], [-0.194, 6.338, -14.528], [-0.194, 3.524, -14.523], [-2.162, 7.742, -13.452], [2.12, 9.227, -13.368], [2.242, 6.253, -13.326], [-2.195, 5.009, -13.229], [-2.095, 10.5, -13.258], [0.215, 4.899, -12.125], [0.164, 2.087, -12.132], [-0.18, 11.847, -11.906], [-0.138, 8.959, -11.83], [2.378, 7.828, -11.052], [-2.324, 7.662, -10.805], [-2.128, 3.548, -10.796], [0.062, 6.792, -10.651], [-2.251, 10.451, -10.428], [-0.046, 13.615, -10.339], [2.153, 7.184, -8.28], [-2.152, 4.34, -8.21], [-2.158, 7.044, -8.116], [2.137, 4.453, -8.055], [-0.027, 3.497, -6.873], [-0.016, 0.85, -6.888], [0.012, 10.647, -6.911], [0.011, 7.98, -6.906], [0.0, 14.177, -4.391], [0.0, 11.513, -4.391], [0.0, 7.088, -4.391], [0.0, 4.424, -4.391], [-2.173, 10.633, -3.136], [-2.173, 7.968, -3.136], [2.173, 10.633, -3.136], [2.173, 7.968, -3.136], [-2.173, 7.088, -0.627], [-2.173, 4.424, -0.627], [2.173, 7.088, -0.627], [2.173, 4.424, -0.627], [0.0, 10.633, 0.627], [0.0, 7.968, 0.627], [0.0, 3.544, 0.627], [0.0, 0.879, 0.627], [0.0, 7.088, 3.136], [0.0, 4.424, 3.136], [0.0, 14.177, 3.136], [0.0, 11.513, 3.136], [2.173, 10.633, 4.391], [2.173, 7.968, 4.391], [-2.173, 10.633, 4.391], [-2.173, 7.968, 4.391], [2.149, 7.057, 6.895], [2.163, 4.406, 6.896], [-2.153, 7.085, 6.897], [-2.157, 4.419, 6.913], [-0.012, 0.913, 8.056], [0.004, 10.596, 8.137], [0.003, 7.89, 8.219], [0.0, 3.642, 8.291], [0.102, 14.03, 10.439], [-2.232, 10.017, 10.432], [2.172, 10.412, 10.664], [-0.03, 7.074, 10.796], [-0.17, 11.26, 10.818], [0.177, 4.257, 11.049], [2.385, 8.416, 11.91], [2.276, 5.699, 11.92], [-2.314, 5.414, 12.031], [-2.328, 8.31, 12.124], [-0.014, 13.971, 13.272], [0.069, 8.457, 13.27], [-0.004, 2.64, 13.312], [0.054, 5.581, 13.417], [0.012, 11.194, 13.455], [-1.926, 6.993, 14.515], [-1.952, 9.821, 14.523], [-1.906, 4.074, 14.567], [2.388, 8.344, 14.631], [2.426, 5.537, 14.685], [0.47, 1.288, 15.773], [0.523, 12.65, 15.842], [0.447, 9.796, 15.836], [0.454, 6.94, 15.839], [0.462, 4.091, 15.833], [2.854, 6.964, 17.103], [-1.483, 11.225, 17.092], [-1.511, 8.379, 17.034], [-1.461, 5.544, 17.088], [-1.487, 2.69, 17.067], [0.897, 5.521, 18.356], [0.88, 2.703, 18.31], [-3.446, 6.972, 18.301], [0.912, 11.23, 18.294], [0.874, 8.389, 18.289], [-1.051, 4.121, 19.574], [3.278, 8.369, 19.558], [3.294, 5.569, 19.583], [-1.09, 9.839, 19.533], [-1.051, 6.99, 19.542]]}}, {"contact_face": "(100)", "contact_strains_percent": [6.0, -6.4], "area_angstrom2": 61.6, "formula": "Cd26Pt54Se26", "electron_barrier_eV": -0.07, "hole_barrier_eV": 1.49, "interface_energy_J_per_m2": 0.84, "rough_electron_barriers_at_the_semiconductors_upper_and_lower_faces_from_the_field_in_its_middle_eV": [-0.71, 0.56], "depth_of_the_deepest_atom_whose_bonding_differs_from_the_bulks_angstrom": 3.7, "k_mesh": [4, 4, 1], "largest_force_eV_per_angstrom": 0.087, "relaxation_settled": true, "thickest_mixed_layer_angstrom": 0.4, "contact_atoms": 54, "contact_atoms_over_3.6_angstrom_from_the_semiconductors": 31, "structure_from_the_learned_potential": {"lattice_angstrom": [[4.346, 7.089, 0.0], [-4.346, 7.089, 0.0], [-0.08, -4.313, 37.485]], "species": ["Pt", "Pt", "Pt", "Pt", "Pt", "Pt", "Pt", "Pt", "Pt", "Pt", "Pt", "Pt", "Pt", "Cd", "Cd", "Cd", "Se", "Se", "Se", "Cd", "Se", "Se", "Se", "Cd", "Cd", "Cd", "Se", "Cd", "Se", "Cd", "Se", "Cd", "Se", "Cd", "Se", "Cd", "Se", "Cd", "Se", "Cd", "Se", "Cd", "Se", "Cd", "Se", "Cd", "Se", "Cd", "Se", "Cd", "Se", "Cd", "Se", "Cd", "Se", "Cd", "Se", "Cd", "Cd", "Se", "Se", "Cd", "Cd", "Pt", "Se", "Se", "Pt", "Pt", "Pt", "Pt", "Pt", "Pt", "Pt", "Pt", "Pt", "Pt", "Pt", "Pt", "Pt", "Pt", "Pt", "Pt", "Pt", "Pt", "Pt", "Pt", "Pt", "Pt", "Pt", "Pt", "Pt", "Pt", "Pt", "Pt", "Pt", "Pt", "Pt", "Pt", "Pt", "Pt", "Pt", "Pt", "Pt", "Pt", "Pt", "Pt"], "cartesian_positions_angstrom": [[2.06, 4.743, -15.023], [-0.034, 1.192, -14.943], [1.004, 10.042, -14.949], [-0.689, 3.844, -14.904], [0.523, 12.73, -14.87], [-1.69, 9.18, -14.862], [-1.093, 6.547, -14.792], [1.629, 7.415, -14.771], [-0.75, 10.966, -13.0], [1.057, 3.068, -12.926], [-2.216, 4.729, -12.896], [2.74, 9.119, -12.835], [3.341, 6.528, -12.806], [0.558, 5.712, -12.712], [-2.791, 7.478, -12.657], [-0.002, 8.475, -12.593], [-0.662, 3.623, -11.24], [0.358, 12.219, -11.237], [1.986, 7.467, -10.959], [-1.986, 10.481, -10.467], [-1.596, 7.919, -10.365], [-2.234, 4.252, -8.288], [2.132, 4.456, -8.11], [2.196, 7.103, -8.089], [-2.152, 6.819, -7.974], [-0.118, 3.572, -6.917], [0.036, 0.883, -6.916], [0.02, 10.65, -6.901], [0.005, 7.964, -6.879], [0.0, 14.177, -4.391], [0.0, 11.513, -4.391], [0.0, 7.088, -4.391], [0.0, 4.424, -4.391], [-2.173, 10.633, -3.136], [-2.173, 7.968, -3.136], [2.173, 10.633, -3.136], [2.173, 7.968, -3.136], [-2.173, 7.088, -0.627], [-2.173, 4.424, -0.627], [2.173, 7.088, -0.627], [2.173, 4.424, -0.627], [0.0, 10.633, 0.627], [0.0, 7.968, 0.627], [0.0, 3.544, 0.627], [0.0, 0.879, 0.627], [0.0, 7.088, 3.136], [0.0, 4.424, 3.136], [0.0, 14.177, 3.136], [0.0, 11.513, 3.136], [2.173, 10.633, 4.391], [2.173, 7.968, 4.391], [-2.173, 10.633, 4.391], [-2.173, 7.968, 4.391], [2.181, 7.05, 6.846], [2.164, 4.397, 6.924], [-2.106, 7.021, 6.824], [-2.159, 4.367, 6.98], [-0.027, 10.518, 8.066], [0.034, 3.455, 8.175], [0.018, 7.882, 8.159], [0.018, 0.786, 8.248], [-2.813, 6.924, 10.431], [2.643, 8.122, 10.418], [0.002, 7.099, 10.473], [0.189, 4.524, 10.687], [-0.417, 10.805, 10.823], [0.845, 9.277, 12.211], [2.001, 3.976, 12.322], [-0.872, 3.028, 12.344], [0.643, 12.132, 12.489], [-1.752, 8.431, 12.486], [-1.1, 5.775, 12.516], [-0.08, 0.501, 12.529], [1.629, 6.667, 12.608], [-0.648, 10.331, 14.375], [2.589, 8.588, 14.414], [0.585, 4.979, 14.514], [0.984, 2.329, 14.437], [-2.697, 6.751, 14.49], [-2.185, 4.118, 14.524], [3.268, 5.897, 14.546], [-0.031, 7.674, 14.539], [-0.996, 6.055, 16.549], [1.112, 9.611, 16.481], [-1.589, 8.717, 16.482], [0.64, 12.267, 16.52], [2.272, 4.287, 16.52], [0.067, 0.743, 16.497], [1.714, 6.966, 16.527], [-0.473, 3.386, 16.494], [-2.518, 7.167, 18.55], [-0.334, 10.712, 18.548], [1.28, 2.724, 18.518], [3.462, 6.282, 18.506], [0.742, 5.372, 18.535], [2.914, 8.947, 18.542], [0.206, 8.059, 18.511], [-1.956, 4.498, 18.546], [0.29, 1.175, 20.554], [2.463, 4.708, 20.526], [-0.191, 3.818, 20.635], [1.95, 7.389, 20.542], [-0.749, 6.476, 20.504], [1.451, 10.05, 20.591], [-1.288, 9.147, 20.569], [0.833, 12.697, 20.548]]}, "structure_relaxed_in_r2scan": {"lattice_angstrom": [[4.346, 7.089, 0.0], [-4.346, 7.089, 0.0], [-0.172, -4.485, 37.429]], "species": ["Pt", "Pt", "Pt", "Pt", "Pt", "Pt", "Pt", "Pt", "Pt", "Pt", "Pt", "Pt", "Pt", "Cd", "Cd", "Cd", "Se", "Se", "Se", "Cd", "Se", "Se", "Se", "Cd", "Cd", "Cd", "Se", "Cd", "Se", "Cd", "Se", "Cd", "Se", "Cd", "Se", "Cd", "Se", "Cd", "Se", "Cd", "Se", "Cd", "Se", "Cd", "Se", "Cd", "Se", "Cd", "Se", "Cd", "Se", "Cd", "Se", "Cd", "Se", "Cd", "Se", "Cd", "Cd", "Se", "Se", "Cd", "Cd", "Pt", "Se", "Se", "Pt", "Pt", "Pt", "Pt", "Pt", "Pt", "Pt", "Pt", "Pt", "Pt", "Pt", "Pt", "Pt", "Pt", "Pt", "Pt", "Pt", "Pt", "Pt", "Pt", "Pt", "Pt", "Pt", "Pt", "Pt", "Pt", "Pt", "Pt", "Pt", "Pt", "Pt", "Pt", "Pt", "Pt", "Pt", "Pt", "Pt", "Pt", "Pt", "Pt"], "cartesian_positions_angstrom": [[2.05, 4.744, -15.058], [-0.028, 1.215, -14.96], [1.002, 10.048, -14.956], [-0.686, 3.866, -14.911], [0.504, 12.755, -14.826], [-1.718, 9.181, -14.85], [-1.089, 6.574, -14.777], [1.659, 7.405, -14.759], [-0.782, 10.961, -13.013], [1.035, 3.07, -12.914], [-2.217, 4.725, -12.884], [2.756, 9.103, -12.843], [3.319, 6.504, -12.748], [0.572, 5.706, -12.758], [-2.802, 7.479, -12.684], [0.01, 8.477, -12.655], [-0.678, 3.642, -11.258], [0.356, 12.196, -11.236], [1.966, 7.508, -10.945], [-1.966, 10.443, -10.476], [-1.591, 7.883, -10.355], [-2.236, 4.233, -8.243], [2.127, 4.451, -8.117], [2.195, 7.109, -8.131], [-2.157, 6.812, -7.989], [-0.108, 3.551, -6.92], [0.033, 0.871, -6.912], [-0.004, 10.627, -6.905], [0.01, 7.948, -6.873], [0.0, 14.177, -4.391], [0.0, 11.513, -4.391], [0.0, 7.088, -4.391], [0.0, 4.424, -4.391], [-2.173, 10.633, -3.136], [-2.173, 7.968, -3.136], [2.173, 10.633, -3.136], [2.173, 7.968, -3.136], [-2.173, 7.088, -0.627], [-2.173, 4.424, -0.627], [2.173, 7.088, -0.627], [2.173, 4.424, -0.627], [0.0, 10.633, 0.627], [0.0, 7.968, 0.627], [0.0, 3.544, 0.627], [0.0, 0.879, 0.627], [0.0, 7.088, 3.136], [0.0, 4.424, 3.136], [0.0, 14.177, 3.136], [0.0, 11.513, 3.136], [2.173, 10.633, 4.391], [2.173, 7.968, 4.391], [-2.173, 10.633, 4.391], [-2.173, 7.968, 4.391], [2.194, 7.042, 6.856], [2.168, 4.388, 6.923], [-2.136, 7.027, 6.844], [-2.174, 4.366, 6.975], [-0.03, 10.509, 8.106], [0.024, 3.464, 8.187], [0.016, 7.868, 8.135], [0.007, 0.787, 8.247], [-2.773, 6.922, 10.465], [2.617, 8.137, 10.46], [-0.004, 7.103, 10.47], [0.211, 4.529, 10.717], [-0.392, 10.785, 10.88], [0.904, 9.335, 12.307], [2.014, 4.016, 12.328], [-0.837, 3.048, 12.337], [0.686, 12.174, 12.483], [-1.731, 8.468, 12.482], [-1.058, 5.812, 12.577], [-0.065, 0.519, 12.53], [1.638, 6.695, 12.628], [-0.656, 10.392, 14.381], [2.663, 8.646, 14.435], [0.623, 5.025, 14.524], [1.034, 2.364, 14.462], [-2.677, 6.793, 14.51], [-2.177, 4.151, 14.528], [3.316, 5.966, 14.577], [0.01, 7.738, 14.559], [-0.946, 6.082, 16.534], [1.112, 9.649, 16.464], [-1.566, 8.741, 16.496], [0.665, 12.302, 16.533], [2.275, 4.311, 16.509], [0.105, 0.774, 16.51], [1.757, 7.012, 16.532], [-0.47, 3.411, 16.466], [-2.504, 7.157, 18.548], [-0.35, 10.706, 18.527], [1.253, 2.702, 18.498], [3.441, 6.271, 18.495], [0.729, 5.346, 18.512], [2.895, 8.943, 18.526], [0.207, 8.044, 18.488], [-1.971, 4.484, 18.502], [0.22, 1.101, 20.517], [2.409, 4.616, 20.493], [-0.251, 3.734, 20.597], [1.88, 7.306, 20.514], [-0.795, 6.396, 20.481], [1.414, 9.964, 20.558], [-1.31, 9.07, 20.52], [0.784, 12.617, 20.49]]}}], "notes_on_the_results": {"notes": ["the chemical potentials given are in the middle of the range that the two crystals allow; the search could add or remove atoms at those, as if from a reservoir, and the interface energy includes what that gained; had the two crystals been their only source, with pure elements left over, the same cells would give about 0.9 J/m², or less if those elements reacted in turn", "at electron barriers under 0.16 eV the Fermi level is inside r²SCAN's own conduction band, whose electrons may hold the barrier up", "in 1 of its 4 cells the two crystals have mixed, so the interface isn't abrupt: the barrier there is that of the mixed layer found, and not of the contact's own crystal and face, and the interface energy includes the heat of that reaction, as far as this thin cell and short search let it go", "the calculated gap is 0.2 to 0.4 eV narrower than the measured one"]}, "run_times": ["structure search with the learned potential PET-MAD, 4 runs (100 to 164 atoms): 349 to 1,201 s each on 16 vCPUs (AMD EPYC, Intel Xeon).", "r²SCAN relaxation in our DFT code, 4 runs (100 to 164 atoms): 119 to 360 s each on 16 vCPUs (AMD EPYC, Intel Xeon).", "r²SCAN single point in our DFT code (105 atoms): 557 s on 16 vCPUs (AMD EPYC).", "r²SCAN single point in our DFT code (164 atoms): 157 s on 60 vCPUs (AMD EPYC).", "r²SCAN single point in our DFT code, 2 runs (100 to 106 atoms): 241 to 280 s each on 16 vCPUs (AMD EPYC, Intel Xeon)."]}